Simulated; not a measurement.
{"formula": "Sc3TlC", "space_group": "Pm-3m", "property": "Seebeck coefficient against doping and temperature", "of": {"carriers": "electrons"}, "method": {"name": "Boltzmann equation at a constant relaxation time, on HSE06's bands with spin–orbit coupling, as our own script fitted them to its levels and r²SCAN's", "program": "The DFT code and BoltzTraP2 26.3.1", "known_error": "In our tests on five undoped semimetals at 300 K, it had the wrong sign in two, and missed the measured coefficients by 8 to 79 μV/K, while it gave another, Fe₂VAl, a false gap of about 1 eV. In later tests with the DFT code on ScAs and WSi₂, whose bands overlap by over 1 eV, it had the right signs, and missed their small coefficients by up to 7 μV/K. In our tests on 16 doped crystals with gaps under 1 eV in r²SCAN, it missed 66 measured coefficients by 20 μV/K in the median, and nine in ten by under 70."}, "notes": ["BoltzTraP2 interpolated the bands from 85 k-points that symmetry leaves distinct, and misses further points near the edges by about 1 meV.", "Each mass is that of one parabolic band with as many electrons and the same conductivity or Seebeck coefficient. Those are of the electrons alone, and count the undoped crystal's own among them.", "While one sign of carrier conducts, the coefficient depends on how the relaxation time changes with energy, and not on its length. The second set of values has scattering in proportion to the density of states, which in doped crystals missed measurements by more, nearly always falling short, and sometimes had the wrong sign. Among undoped semimetals it had the measured sign in CoSi, NbP, NbAs, TaAs and ScAs, but on r²SCAN's bands not in Fe₂VAl.", "Doping only moves the Fermi level in the static crystal's bands, which is crude at 10²¹ per cm³. Phonon drag and polarons are left out, and whether the crystal can be so doped or so heated isn't calculated."], "caution": "Some of these results are doubtful; see the notes after them.", "values": {"net_doping_per_cm3": [1e+18, 1e+19, 1e+20, 1e+21], "seebeck_coefficient_microvolt_per_K": {"300 K": [-43, -49, -64, -43], "600 K": [-11, -16, -59, -83], "900 K": [10, 6, -28, -110]}, "seebeck_coefficient_with_scattering_by_density_of_states_microvolt_per_K": {"300 K": [24, 23, 9, -12], "600 K": [23, 23, 19, -18], "900 K": [28, 27, 24, -16]}, "conductivity_over_relaxation_time_1e18_per_ohm_m_s": {"300 K": [5.6, 5.8, 8.3, 28], "600 K": [8.5, 8.5, 9.4, 28], "900 K": [13, 13, 13, 28]}, "undoped_seebeck_coefficient_microvolt_per_K": {"300 K": -43, "600 K": -10, "900 K": 10}, "undoped_seebeck_coefficient_with_scattering_by_density_of_states_microvolt_per_K": {"300 K": 24, "600 K": 23, "900 K": 28}, "undoped_conductivity_over_relaxation_time_1e18_per_ohm_m_s": {"300 K": 5.6, "600 K": 8.5, "900 K": 13}, "undoped_carriers_of_each_sign_per_cm3": {"300 K": 4e+19, "600 K": 8.5e+19, "900 K": 1.6e+20}, "fermi_level_above_the_conduction_band_bottom_eV": {"300 K": [0.03, 0.04, 0.08, 0.25], "600 K": [0.02, 0.02, 0.05, 0.24], "900 K": [0.01, 0.01, 0.04, 0.21]}, "conductivity_mass_in_electron_masses": {"300 K": [0.39, 0.4, 0.48, 1.0], "600 K": [0.61, 0.61, 0.66, 1.0], "900 K": [0.8, 0.81, 0.83, 1.1]}, "seebeck_mass_in_electron_masses": {"300 K": [0.88, 0.89, 0.91, 1.5], "600 K": [1.0, 1.0, 1.1, 1.5], "900 K": [1.2, 1.2, 1.3, 1.6]}, "highest_power_factor_over_relaxation_time_1e10_W_per_m_K2_s": {"300 K": 5.2, "600 K": 19, "900 K": 34}, "doping_at_that_power_factor_per_cm3": {"300 K": 1e+21, "600 K": 1e+21, "900 K": 1e+21}, "seebeck_coefficient_at_that_power_factor_microvolt_per_K": {"300 K": -43, "600 K": -83, "900 K": -110}, "overlap_of_these_bands_eV": 0.14}, "structure": {"cell": {"a": 4.536}, "sites": [["Sc", "3c", 0, 0.5, 0.5], ["Tl", "1a", 0, 0, 0], ["C", "1b", 0.5, 0.5, 0.5]], "relaxed_in": "r²SCAN", "starting_structure": "a calculated one from the Materials Project"}, "ground_state": {"method": "r²SCAN", "program": "dft", "energy_above_hull_meV_per_atom": 0, "magnetic_order": "none"}, "notes_on_the_results": {"notes": ["The bands are r²SCAN's, corrected by a fit to HSE06's own levels at 42 k-points. Near the edges the fit misses a point that is left out of it by about 4 meV, on average.", "The bands have an overlap of 0.14 eV, against an overlap of 0.06 eV in r²SCAN with spin–orbit coupling. A narrow gap or an overlap can change much with the method, and these results with it.", "Within 0.3 eV of their bottom, the conduction bands have minima at a point near k = (0.13, 0, 0) (6 valleys) and at Γ (one valley, 0.15 eV higher). Here k is in the reciprocal axes of the conventional cell. Valleys with a barrier of under 15 meV between them count as one.", "If the real crystal has a gap, even HSE06 may leave it too narrow or closed, since the structure was relaxed without one, which can move the bonds that set it.", "The undoped crystal's own electrons and holes change the coefficient by 10 μV/K or more up to 10²⁰ per cm³ at 300 K, up to 10²⁰ at 600 K and up to 10²¹ at 900 K, and the second set's often at heavier doping and lower temperature too. Those values, of which some even have their sign reversed, hang on the overlap, and on giving electrons and holes the same relaxation time.", "The undoped values hang on the overlap, and the coefficient above all on the assumption that electrons and holes have the same relaxation time. At 300 and 600 K the two sets disagree even in its sign, so the bands alone don't settle it.", "The highest power factor is sought among the dopings of 10¹⁷ to 10²¹ per cm³ that give the coefficient the carriers' own sign, and leave the Fermi level within 0.5 eV of the overlap. At 300, 600 and 900 K it is still rising at one of those limits. At 300 and 600 K its coefficient is under 100 μV/K in size, so the carriers' own conduction of heat would leave a poor thermoelectric.", "The remaining notes are on the crystal's structure and ground state.", "The ground state's bands, in r²SCAN, touch or overlap only slightly, and that functional can close a real gap."]}, "run_times": {"this_property": ["r²SCAN+SOC single point with band energies, 4 runs (5 atoms, 9×9×9 k-mesh): from 12 s to 18 s (both of those: bands at 28 k-points) on 4 vCPUs (AMD EPYC), summing to 59 s.", "r²SCAN+SOC single point with band energies (5 atoms, 9×9×9 k-mesh, bands at 48 k-points): 9 s on 16 vCPUs (AMD EPYC).", "Gaussian-process model of a hybrid's correction to the bands, 3 runs: 1 s each on 4 vCPUs, summing to 3 s.", "HSE06+SOC single point with band energies, 2 runs (5 atoms, 5×5×5 k-mesh, light settings): 28 s (bands at 18 k-points) and 34 s (bands at 14 k-points) on 16 vCPUs (AMD EPYC).", "BoltzTraP2, band interpolation and Boltzmann transport (5 atoms, 5 bands, 85 irreducible k-points): 7 s on 4 vCPUs (Intel Xeon).", "BoltzTraP2, band interpolation and search for valleys (5 atoms, 5 bands, 85 irreducible k-points): 11 s on 4 vCPUs (Intel Xeon).", "Together these used 24 vCPU-minutes."]}}